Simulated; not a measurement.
{"formula": "MgZnAl", "space_group": "P-62m", "property": "optical response and colour of a metal", "method": {"name": "r²SCAN", "program": "dft", "known_error": "In our tests on 21 metals, its reflectance near 633 nm missed the measured one by 4 percentage points in the median, but by 19 to 28 in copper, TiN and AuAl₂, and in an earlier test by 38 in VN."}, "notes": ["The spectrum is that of independent particles, without local fields or spin–orbit coupling. The free electrons' damping isn't calculated, but taken as 0.1 eV. The transitions between bands are smeared by 0.1 eV, and their lifetimes, which would smooth peaks and dips, are left out.", "A reflectance is a flat surface's at normal incidence, and the colour is that of its mirror reflection in daylight. They and ε are means over polarisations. The film is free-standing and has that mean ε, and the sunlight is AM1.5G. The sphere is far smaller than the wavelength, and a value for a range is a mean over photon energy. The dip is the lowest clear local minimum from 390 to 750 nm, and its place is only rough.", "The lowest plasmon is taken as the first energy at which ε₁ rises through zero with an ε₂ under 2, or under 5 if that zero is sharp. The strongest peak of energy loss can lie far higher. Over 8 eV ε₁ often grazes zero, so the plasmon can be many eV wide, and another zero could have counted. Its energy hasn't been tested against measurement."], "caution": "The crystal's structure or ground state is in some doubt; see the notes after the results.", "structure": {"cell": {"a": 6.776, "c": 3.966}, "sites": [["Mg", "3f", 0.4106, 0, 0], ["Zn", "1a", 0, 0, 0], ["Zn", "2d", "1/3", "2/3", 0.5], ["Al", "3g", 0.7547, 0, 0.5]], "relaxed_in": "r²SCAN", "starting_structure": "a calculated one from the Alexandria database"}, "values": {"unscreened_plasma_energy_of_free_electrons_eV": 6.84, "least_unscreened_plasma_energy_over_polarisations_eV": 6.63, "polarisation_of_plasmon_and_onset": "none, as they are those of the mean ε", "lowest_plasmon_eV": 13.14, "interband_onset_eV": null, "reflectance_percent": {"450 nm": 79, "550 nm": 68, "633 nm": 77, "650 nm": 78}, "permittivity_at_633_nm": {"ε1": -25, "ε2": 28}, "dip_in_reflectance": {"wavelength_nm": 570, "reflectance_percent": 67}, "interband_ε2": {"0.5 eV": 116, "0.75 eV": 60, "1 eV": 57, "1.25 eV": 41, "1.5 eV": 34, "2 eV": 26, "3 eV": 12, "5 eV": 2.2}, "plasmonic_quality_−ε1/ε2_at_633_nm": 0.88, "colour_CIELAB": {"L*": 88, "a*": 4, "b*": -6, "C*": 7}, "sunlight_absorbed_by_an_opaque_piece_percent": 22, "daylight_through_a_10_nm_film_percent": 14, "width_of_hyperbolic_range_eV": 0.0, "absorption_of_a_small_sphere_in_water_um2_per_um3": {"400 to 700 nm": 7.6, "700 to 1350 nm": 2.4}, "mean_interband_ε2_from_800_to_2500_nm": 55}, "ground_state": {"method": "r²SCAN", "program": "dft", "energy_above_hull_meV_per_atom": 19, "magnetic_order": "none"}, "notes_on_the_results": {"notes": ["The free electrons' plasma energy is 6.84 eV (6.6 across c and 7.2 along c). With the transitions between bands, the lowest plasmon lies at 13.14 eV, where the mean ε₁ rises through zero and ε₂, with the free electrons' part, is 0.26.", "The mean ε₂ of the transitions between bands is already over 1 at 0.3 eV, the lowest energy that is looked at, so no onset is given. A clear window, in which it stays under 1 just above the plasmon, is looked for only where the plasmon lies under 5 eV.", "At 633 nm, depending on the polarisation, it reflects 79% across c and 74% along c, a contrast of 5 points.", "Between 0.5 and 5 eV, a small sphere of it in water absorbs with its most prominent peak at 2.09 eV, where its cross-section for each volume is 11 μm² per μm³ and ε is −4.4 + 9.5i for the polarisation that absorbs most. By 5 eV that cross-section has risen further, to 75. The sphere's plasmon needs ε₁ near −3.5 and a small ε₂.", "From 2.16 eV to 2.44 eV, ε₁ is negative for one polarisation and positive for another. But to count as hyperbolic it has to be larger in size than ε₂ in both, and no such range is 0.05 eV wide. Within that stretch it comes nearest at 2.32 eV, where ε is −27 + 23i across c and 10 + 23i along c.", "The remaining notes are on the crystal's structure and ground state.", "Another structure of this formula, one built by analogy with a form of CaAuAl, in space group Pnma, lies 15 meV per atom below the crystal."]}, "run_times": {"this_property": ["r²SCAN single point with independent-particle optics (9 atoms, 539 k-points, 86 bands, k·p interpolation between the k-points): 65 s on 4 vCPUs (AMD EPYC)."]}}